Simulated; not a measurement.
{"formula": "SrCu(SeO3)2", "space_group": "C2/c", "property": "electric field gradients and quadrupole couplings", "method": {"name": "r²SCAN", "program": "dft", "known_error": "In our tests on 74 crystals, none a known magnet or with a U, 83 quadrupole couplings lay typically 10% from the measured ones, but small ones can be far off, and in four salts with nearly degenerate d orbitals Fe's Mössbauer splittings were mostly 1.6 to 3 times too large."}, "notes": ["The gradients are for atoms at rest. Vzz is the tensor's principal value of largest size. A coupling is the size of eQVzz/h, for the isotope's tabulated quadrupole moment Q (Stone, IAEA, INDC(NDS)-0833, 2021). A site's number counts its element's sites in the structure's order.", "The gradients are those of the magnetic state, whose order, uneven filling of the orbitals or slight distortion can give a site a gradient or an asymmetry that the structure's symmetry forbids. Where it makes a site's atoms differ, the largest is given. An NQR line leaves out the hyperfine field of that order, which would split it.", "The remaining notes are on the crystal's structure and ground state.", "r²SCAN can choose the wrong magnetic order, or give one to a crystal that really has none."], "caution": "The crystal's structure or ground state is in some doubt; see the notes after the results.", "values": {"sites": {"Sr": {"Vzz_1e21_V_per_m2": 2.42, "asymmetry": 0.38, "isotope": "87Sr", "quadrupole_coupling_size_MHz": 17.9, "highest_NQR_line_MHz": 2.94}, "Cu": {"Vzz_1e21_V_per_m2": -5.99, "asymmetry": 0.21, "Vzz_axis": "at 89° to its shortest bond (to O)", "isotope": "63Cu", "quadrupole_coupling_size_MHz": 31.9, "highest_NQR_line_MHz": 16.1}, "Se": {"Vzz_1e21_V_per_m2": -34.6, "asymmetry": 0.14}, "O1": {"Vzz_1e21_V_per_m2": 13.0, "asymmetry": 0.52, "isotope": "17O", "quadrupole_coupling_size_MHz": 8.04, "highest_NQR_line_MHz": 2.3}, "O2": {"Vzz_1e21_V_per_m2": 13.3, "asymmetry": 0.41, "isotope": "17O", "quadrupole_coupling_size_MHz": 8.21, "highest_NQR_line_MHz": 2.39}, "O3": {"Vzz_1e21_V_per_m2": 14.3, "asymmetry": 0.12, "isotope": "17O", "quadrupole_coupling_size_MHz": 8.85, "highest_NQR_line_MHz": 2.65}}}, "structure": {"cell": {"a": 8.009, "b": 5.135, "c": 14.913, "beta": 90.35}, "sites": [["Sr", "4e", 0, 0.0544, 0.25], ["Cu", "4a", 0, 0, 0], ["Se", "8f", 0.1461, 0.4969, 0.4071], ["O", "8f", 0.0249, 0.293, 0.0823], ["O", "8f", 0.0495, 0.2058, 0.8957], ["O", "8f", 0.1973, 0.4382, 0.3007]], "relaxed_in": "r²SCAN", "starting_structure": "a measured one from the Crystallography Open Database"}, "ground_state": {"method": "r²SCAN", "program": "dft", "energy_above_hull_meV_per_atom": 0, "magnetic_order": "antiferromagnetic"}, "notes_on_the_results": {"notes": ["By Löwdin's projections, Cu's d orbitals hold 9.29 electrons, and dxy + dx²−y² − (dxz + dyz)/2 − dz² is −0.57, with z along the axis of Vzz. These counts move charge from anions to cations, so they compare only between sites with like neighbours, and to about 0.03 electron. A positive imbalance makes Vzz more positive, but uneven p orbitals, which aren't counted, often outweigh it.", "The remaining notes are on the crystal's structure and ground state.", "Without a U, the gap in r²SCAN of a compound with moments on an open d shell can be several times too narrow."]}, "run_times": {"this_property": ["r²SCAN single point with electric field gradients (40 atoms, 64 k-points, spin-polarised): 42 s on 16 vCPUs (AMD EPYC).", "r²SCAN single point (40 atoms, 64 k-points, spin-polarised): 1.9 min on 16 vCPUs (AMD EPYC).", "Together these used 42 vCPU-minutes."]}}